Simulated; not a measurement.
{"property": "core-level binding energies and their shifts (XPS)", "surface": "α-cristobalite SiO₂(101) with 4.9 single silanols per nm²", "species": "What this step leaves on the surface.", "step": "Co-reactant's ligand exchange, on α-cristobalite SiO₂(101) with 4.9 single silanols per nm²: first AlMe₃ monomer binds at O–H and loses Me as CH₄; and in this step NH₃ replaces the grafted group's Me with NH₂, releasing CH₄", "equation": "O–AlMe₂* + NH₃ → O–AlMe(NH₂)* + CH₄", "notation": "A star marks what is bound to the surface. The atoms before a grafted atom count the surface's hydrogens that its ligands have taken, and it may be bonded to more. Me is methyl.", "molecules": ["AlMe₃, trimethylaluminium (TMA)", "NH₃, ammonia", "CH₄, methane"], "structure_from": "r²SCAN+rVV10 in our DFT code relaxed it, after a search with a learned potential. In that functional the step's energy is -1.23 eV, where a negative one is downhill. That doesn't show that the step occurs, and the product may have lower forms.", "series": ["Core levels after a step on several surfaces: first AlMe₃ monomer binds at X–H and loses Me as CH₄; and in this step NH₃ replaces the grafted group's Me with NH₂, releasing CH₄, changing the surface", "Core levels after a step on α-cristobalite SiO₂(101) with 4.9 single silanols per nm²: first MMe₃ binds at O–H and loses Me as CH₄; and in this step NH₃ replaces the grafted group's Me with NH₂, releasing CH₄, changing the central atom M", "Core levels after a step on α-cristobalite SiO₂(101) with 4.9 single silanols per nm²: first AlL₃ binds at O–H and loses L as HL; and in this step NH₃ replaces the grafted group's L with NH₂, releasing HL, changing the ligand L", "Core levels after a step on α-cristobalite SiO₂(101) with 4.9 single silanols per nm²: first a precursor of Al binds at O–H and loses Me as CH₄; and in this step NH₃ replaces the grafted group's Me with NH₂, releasing CH₄, changing the rest of the precursor", "Core levels after a step on α-cristobalite SiO₂(101) with 4.9 single silanols per nm²: first AlMe₃ monomer binds at O–H and loses Me as CH₄; and in this step HY replaces the grafted group's Me with Y, releasing CH₄, changing the molecule HY"], "slab": "The slab was cut from the bulk crystal, with two sheets of tetrahedra. Its lowest layers are held at the bulk's places, and their cut bonds are capped with H. Its top was annealed with the learned potential PET-MAD-S 1.6, and r²SCAN+rVV10 then chose among several forms. Here its cell has 64 O, 32 Si, 20 H, Al, C and N in all, on 1.63 nm², which makes 0.61 of the added species per nm².", "definition": "A binding energy is the energy that takes one electron out of that atom's core shell, with the other electrons relaxed and the nuclei held, as in the main line of an X-ray photoelectron spectrum (XPS). It counts from the clean face's vacuum level, with the substrate's own lines held where they are on the clean face, as spectra are aligned in practice. A measured spectrum counts from the sample's Fermi level, and so lies several eV lower, so it's the distances between the lines here, the substrate's included, that compare with one. A shift is this line less the other, so that a positive one is a higher binding energy. Its initial-state part is the change in the depth of the shell's Kohn–Sham level without a hole, and its final-state part is the rest, which is negative where the hole is better screened. Satellites, multiplets and vibrations are left out.", "method": "Plane-wave PAW DFT in VASP 6.6.1, in r²SCAN, HSE06 and PBEsol, all on that one structure, with a cutoff of 450 eV, real-space projectors, Gaussian smearing of 0.05 eV, the Γ point, and the Coulomb kernel cut off across the vacuum. The PAW files are O, Si_GW, H, Al_GW, C and N_GW. Each energy is the difference of two self-consistent total energies, with and without the hole (ΔSCF). The hole is spherical and has no spin, and the rest of the core is frozen. The runs have no spin. The electron leaves the slab. Our own classical correction turns the thin slab, with a hole in every cell, into a thick solid with one hole. It treats the hole as a charge in a layered dielectric (after Komsa and Pasquarello, Phys. Rev. Lett. 110, 095505, 2013), whose permittivity is the slab's own answer to a field in r²SCAN. With a hole the bands' fillings are held, with few or no empty bands, so VASP's warnings of too few bands and of their order are expected. The energy is minimised until a step gains under 3 meV, or for at most 16 steps (twice, if those still gain over 30), in PBEsol from the ground state's orbitals, and then in each other functional from the last one's. That aims at the state which grows out of the ground state, though where the hole pulls an empty level down, electrons can drift into it. Charges are Bader's, from critic2, and count the hole's own. They're only a rough guide to a shift, since a hole makes its atom's basin swell, and the border between two atoms of one element moves easily. So a species' gain of Bader electrons overstates what the hole draws from the slab, most of all where its atom is bonded to the surface. A bond here is a distance within about 0.4 Å of the sum of two covalent radii. For H that is 0.3 Å, so a line's fragment may be named without an H that bridges to the surface.", "scale": "The calculation gives only differences, so each functional is made to match one measured line of each element, which no shift depends on: Al 2p3/2 at 72.7 eV from the Fermi level in aluminium (as given by Preobrajenski et al., 2021), with HSE06 made to match r²SCAN on AlCl3 gas instead; N 1s at 405.52 eV in NH3 gas (as given by Jana and Herbert, 2023); C 1s at 290.84 eV in CH4 gas (as given by Wang and Chong, 2025); O 1s at 539.9 eV in H2O gas (as given by Ozaki et al., 2016); Si 2p3/2 at 107.1 eV in SiH4 gas (our estimate from the 107.3 eV that Ozaki et al., 2016 give for Si 2p, which we take for the doublet's centre). ", "known_errors": "Our lab check was on OH, water and small molecules on oxides, half of them on TiO₂. r²SCAN missed 14 measured shifts between two lines of one element in one sample by 0.30 eV on average, or 11% of their mean size (HSE06 by 0.31 eV and PBEsol by 0.29 eV), and by 1.1 at most, and had the right sign in 14 of the 14 of 0.2 eV or more. It missed 4 distances between lines of unlike elements by 0.34 eV on average, or 0.16% (HSE06 by 0.26 eV and PBEsol by 0.53 eV), and by 0.5 at most. That met our own marks. It had no case like this one, with such a species on this sort of substrate, so these values' errors may be larger. The scale of Al is set in a metallic crystal, and carries over to other materials less well. On such scales r²SCAN's binding energies of gases were off from measurements by -0.1 to +0.1 eV for Sn, -1.2 to -0.3 eV for Ti, -1.1 to -0.3 eV for Cr, +0.3 to +0.4 eV for Fe and +0.2 to +0.9 eV for Co (at most 0.3%), and no other element was tested. A distance between such a line and another element's has that error too, and shifts between like compounds should be surer. On the molecules by which we chose the PAW files, r²SCAN's shifts differed on average from those of all-electron PySCF, whose whole core relaxes, by 0.15 eV for Al (6%; 6 molecules; 0.09 eV in the final-state part alone), 0.04 eV for N (1%; 8 molecules; 0.02 eV in the final-state part alone), 0.05 eV for C (1%; 10 molecules; 0.03 eV in the final-state part alone), 0.03 eV for O (2%; 8 molecules; 0.05 eV in the final-state part alone) and 0.18 eV for Si (7%; 6 molecules; 0.11 eV in the final-state part alone). In tests on a few insulators and semiconductors, a line moved by 0.03 eV on average and 0.16 at most with the holes twice as far apart, at the same coverage (21 holes, in PBEsol); by 0.03 eV on average and 0.10 at most with a thicker slab (9 holes, in PBEsol); by 0.01 eV on average and 0.08 at most with a finer k-mesh (15 holes, in PBEsol); by 0.03 eV on average and 0.13 at most with a cutoff of 600 eV and exact projectors (9 holes, in r²SCAN). Between our thin slabs of one compound, the distance of the substrate's own lines from each other varies by up to about 0.4 eV (0.7 in SrTiO₃). No shift of a surface species from a free molecule was checked against measurements, and such a one also has the error of the face's vacuum level. The lines are for this coverage, and include the field of the species in the other cells. In three PBEsol tests outside metals, a quarter of the coverage moved a line by 0.14 to 0.37 eV, or 14 to 27% of the species' change to the vacuum level. A line also depends on its structure: bonds 0.02 Å shorter moved one molecule's Hf 4f by 0.22 eV.", "substrate": {"about": "Its own lines are of a hole on one atom near the clean slab's middle, which is only 4 Å under its outermost atoms, moved by their initial-state shifts to the mean of that element's atoms there.", "binding_energy_eV": {"Si 2p3/2": {"r²SCAN": 108.64, "HSE06": 108.69, "PBEsol": 108.4}, "O 1s": {"r²SCAN": 537.97, "HSE06": 537.95, "PBEsol": 537.94}}, "electronic_permittivity_in_the_slab's_middle_in_r²SCAN": 2.2, "change_of_the_vacuum_level_from_the_clean_face's_in_r²SCAN_eV": -0.18}, "lines": [{"line": "Al 2p3/2", "atom": "Al1", "which_is": "Al in CH5AlN, bonded to N and C, and to 2 O of the surface", "atoms_like_it_with_itself": 1, "bond_lengths_ang": {"N": [1.85], "C": [1.94], "surface O": [1.73, 1.98]}, "height_over_the_clean_face's_outermost_heavy_atom_ang": 0.9, "binding_energy_eV": {"r²SCAN": 79.49, "HSE06": 79.46, "PBEsol": 79.35}, "shifts": [{"from": "free AlMe3's Al bonded to 3 C", "eV": {"r²SCAN": 0.15, "HSE06": 0.15, "PBEsol": 0.03}, "initial-state_part_in_r²SCAN_eV": 0.72, "final-state_part_in_r²SCAN_eV": -0.57}], "in_r²SCAN": {"bader_charge_without_and_with_the_hole_e": [2.41, 2.72], "species'_gain_of_bader_electrons_with_the_hole": 0.25, "correction_for_the_hole's_images_already_included_eV": 2.17}}, {"line": "N 1s", "atom": "N2", "which_is": "N in CH5AlN, bonded to 2 H and Al", "atoms_like_it_with_itself": 1, "bond_lengths_ang": {"H": [1.01, 1.02], "Al": [1.85]}, "hydrogen_bonds": ["accepted from O, 1.60 Å from the H"], "height_over_the_clean_face's_outermost_heavy_atom_ang": 1.3, "binding_energy_eV": {"r²SCAN": 403.96, "HSE06": 403.97, "PBEsol": 404.01}, "shifts": [{"from": "free NH3's N bonded to 3 H", "eV": {"r²SCAN": -1.56, "HSE06": -1.55, "PBEsol": -1.51}, "initial-state_part_in_r²SCAN_eV": 0.16, "final-state_part_in_r²SCAN_eV": -1.72}], "in_r²SCAN": {"bader_charge_without_and_with_the_hole_e": [-1.56, -1.34], "species'_gain_of_bader_electrons_with_the_hole": 0.15, "correction_for_the_hole's_images_already_included_eV": 2.2}}, {"line": "C 1s", "atom": "C3", "which_is": "C in CH5AlN, bonded to 3 H and Al", "atoms_like_it_with_itself": 1, "bond_lengths_ang": {"H": [1.09, 1.09, 1.1], "Al": [1.94]}, "height_over_the_clean_face's_outermost_heavy_atom_ang": 2.2, "binding_energy_eV": {"r²SCAN": 289.04, "HSE06": 289.09, "PBEsol": 289.13}, "shifts": [{"from": "free AlMe3's C bonded to 3 H and Al", "eV": {"r²SCAN": -0.42, "HSE06": -0.39, "PBEsol": -0.41}, "initial-state_part_in_r²SCAN_eV": 0.08, "final-state_part_in_r²SCAN_eV": -0.5}], "in_r²SCAN": {"bader_charge_without_and_with_the_hole_e": [-0.75, -1.37], "species'_gain_of_bader_electrons_with_the_hole": 0.1, "correction_for_the_hole's_images_already_included_eV": 2.3}}, {"line": "O 1s", "atom": "O4", "which_is": "surface O bonded to H and Si, and to Al of the species", "atoms_like_it_with_itself": 1, "bond_lengths_ang": {"H": [0.97], "Si": [1.69], "species Al": [1.98]}, "height_over_the_clean_face's_outermost_heavy_atom_ang": -0.1, "binding_energy_eV": {"r²SCAN": 540.09, "HSE06": 540.09, "PBEsol": 539.97}, "shifts": [{"from": "the substrate's own line", "eV": {"r²SCAN": 2.12, "HSE06": 2.13, "PBEsol": 2.03}, "initial-state_part_in_r²SCAN_eV": 1.78, "final-state_part_in_r²SCAN_eV": 0.34}], "in_r²SCAN": {"bader_charge_without_and_with_the_hole_e": [-1.52, null], "correction_for_the_hole's_images_already_included_eV": 2.05}}, {"line": "O 1s", "atom": "O5", "which_is": "surface O bonded to Si, and to Al of the species", "atoms_like_it_with_itself": 1, "bond_lengths_ang": {"Si": [1.59], "species Al": [1.73]}, "height_over_the_clean_face's_outermost_heavy_atom_ang": -0.3, "binding_energy_eV": {"r²SCAN": 536.72, "HSE06": 536.66, "PBEsol": 536.73}, "shifts": [{"from": "the substrate's own line", "eV": {"r²SCAN": -1.26, "HSE06": -1.29, "PBEsol": -1.21}, "initial-state_part_in_r²SCAN_eV": -1.18, "final-state_part_in_r²SCAN_eV": -0.08}], "in_r²SCAN": {"bader_charge_without_and_with_the_hole_e": [-1.63, -0.89], "correction_for_the_hole's_images_already_included_eV": 2.03}}], "agreement_of_the_functionals": {"shifts_whose_sign_they_agree_on": 4, "shifts_whose_sign_they_disagree_on": 0, "other_shifts_within_0.1_eV_of_zero_in_one_or_more": 1, "their_mean_span": "0.07 eV, or 7% of the shifts' mean size"}, "clean_face's_top_atoms'_binding_energies_in_r²SCAN_eV": ["O bonded to H and Si, 0.3 Å deep: 538.52", "O bonded to 2 Si, 1.3 Å deep: 538.13", "O bonded to 2 Si, 1.9 Å deep: 538.04", "O bonded to 2 Si, 2.9 Å deep: 537.98"], "structure": {"about": "In Å, with z along the outward normal. The atoms with lines are numbered, and the rest of the species and the slab's nearest atoms follow.", "cell_ang": [[12.857, 0.0, 0.0], [-2.052, 12.692, 0.0], [0.0, 0.0, 22.0]], "atoms": ["Al1 0.00 0.00 0.00", "N2 -0.06 1.80 0.43", "C3 0.23 -1.34 1.39", "O4 1.74 -0.13 -0.93", "O5 -1.21 -0.37 -1.19", "H 0.42 -2.33 0.96", "H -0.67 -1.44 2.00", "H 1.06 -1.12 2.07", "H 0.74 2.36 0.16", "H -0.20 1.99 1.41", "H 2.12 -1.02 -0.81", "Si -1.59 -0.97 -2.60", "H -1.23 2.58 -0.32", "Si 2.16 0.65 -2.37", "O 0.84 1.52 -2.65", "O -1.15 0.10 -3.76", "O 2.40 -0.51 -3.45", "O -0.78 -2.35 -2.85", "O -1.95 3.14 -0.83", "O -3.15 -1.37 -2.82", "O 3.44 1.60 -2.18", "O 2.34 -3.40 -1.20", "Si -0.36 1.51 -3.76", "O -0.30 4.84 -2.16", "H 3.24 -3.49 -0.84"]}, "run_times": ["the ground state of a slab in VASP, in PBEsol and then r²SCAN and then HSE06, with its answer to a field (119 atoms): 1,468 s on 16 vCPUs (AMD EPYC).", "a core hole of a slab in VASP, in PBEsol and then r²SCAN and then HSE06, 5 runs (119 atoms): 624 to 1,001 s each on 16 vCPUs (AMD EPYC, Intel Xeon)."]}